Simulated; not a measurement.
{"formula": "Ag5In", "space_group": "Amm2", "property": "optical response and colour of a metal", "method": {"name": "r²SCAN", "program": "dft", "known_error": "In our tests on 21 metals, its reflectance near 633 nm missed the measured one by 4 percentage points in the median, but by 19 to 28 in copper, TiN and AuAl₂, and in an earlier test by 38 in VN."}, "notes": ["The spectrum is that of independent particles, without local fields or spin–orbit coupling. The free electrons' damping isn't calculated, but taken as 0.1 eV. The transitions between bands are smeared by 0.1 eV, and their lifetimes, which would smooth peaks and dips, are left out.", "A reflectance is a flat surface's at normal incidence, and the colour is that of its mirror reflection in daylight. They and ε are means over polarisations. The film is free-standing and has that mean ε, and the sunlight is AM1.5G. The sphere is far smaller than the wavelength, and a value for a range is a mean over photon energy.", "r²SCAN puts the filled d bands of Ag too high, so any transitions from them begin too low, in a true metal by some tenths of an eV.", "The lowest plasmon is taken as the first energy at which ε₁ rises through zero with an ε₂ under 2, or under 5 if that zero is sharp. The strongest peak of energy loss can lie far higher."], "structure": {"cell": {"a": 4.783, "b": 3.018, "c": 15.02}, "sites": [["Ag", "2a", 0, 0, 0], ["Ag", "2a", 0, 0, 0.3301], ["Ag", "2a", 0, 0, 0.6641], ["Ag", "2b", 0.5, 0, 0.2132], ["Ag", "2b", 0.5, 0, 0.5511], ["In", "2b", 0.5, 0, 0.8824]], "relaxed_in": "r²SCAN", "starting_structure": "a calculated one from the Alexandria database"}, "values": {"unscreened_plasma_energy_of_free_electrons_eV": 7.13, "least_unscreened_plasma_energy_over_polarisations_eV": 6.78, "polarisation_of_plasmon_and_onset": "along a", "lowest_plasmon_eV": 7.58, "interband_onset_eV": null, "reflectance_percent": {"450 nm": 79, "550 nm": 82, "633 nm": 83, "650 nm": 84}, "permittivity_at_633_nm": {"ε1": -20, "ε2": 10}, "interband_ε2": {"0.5 eV": 86, "0.75 eV": 53, "1 eV": 48, "1.25 eV": 28, "1.5 eV": 17, "2 eV": 9.1, "3 eV": 3.3, "5 eV": 3.6}, "plasmonic_quality_−ε1/ε2_at_633_nm": 2.0, "colour_CIELAB": {"L*": 93, "a*": 0, "b*": 3, "C*": 3}, "sunlight_absorbed_by_an_opaque_piece_percent": 16, "daylight_through_a_10_nm_film_percent": 33, "width_of_hyperbolic_range_eV": 0.0, "absorption_of_a_small_sphere_in_water_um2_per_um3": {"400 to 700 nm": 17, "700 to 1350 nm": 1.8}, "mean_interband_ε2_from_800_to_2500_nm": 43}, "ground_state": {"method": "r²SCAN", "program": "dft", "energy_above_hull_meV_per_atom": 20, "magnetic_order": "none"}, "notes_on_the_results": {"notes": ["The free electrons' plasma energy is 7.13 eV (7.8 along a, 6.8 along b and 6.8 along c). The plasmon is given for light polarised along a, where the crystal conducts best. With the transitions between bands, the lowest plasmon lies at 7.58 eV, where that polarisation's ε₁ rises through zero and ε₂, with the free electrons' part, is 1.9. By axis, the lowest plasmons are: 7.58 eV along a, 6.95 eV along b and 7.32 eV along c.", "Up to 8 eV, the mean ε₂ of the transitions between bands has a local peak of 4.3 at 4.1 eV. For light polarised along a, the ε₂ of the transitions between bands is already over 1 at 0.3 eV, the lowest energy that is looked at, so no onset is given. A clear window, in which it stays under 1 just above the plasmon, is looked for only where the plasmon lies under 5 eV.", "At 633 nm, by axis, ε is −16 + 13i along a, −23 + 5.3i along b and −22 + 12i along c. Depending on the polarisation, it reflects 75% along a, 91% along b and 83% along c, a contrast of 16 points.", "Between 0.5 and 5 eV, a small sphere of it in water absorbs with its most prominent peak at 3.45 eV, where its cross-section for each volume is 128 μm² per μm³ and ε is −3.1 + 2.5i for the polarisation that absorbs most. The sphere's plasmon needs ε₁ near −3.5 and a small ε₂.", "From 6.95 eV to 7.58 eV, ε₁ is negative for one polarisation and positive for another. But to count as hyperbolic it has to be larger in size than ε₂ in both, and no such range is 0.05 eV wide. Within that stretch it comes nearest at 7.22 eV, where ε is −0.23 + 2.1i along a, 0.22 + 2.0i along b and −0.07 + 2.0i along c.", "The remaining notes are on the crystal's structure and ground state.", "Another structure of this formula, one from Alexandria in space group C2/m, lies 20 meV per atom below the crystal."]}, "run_times": {"this_property": ["r²SCAN single point with independent-particle optics (6 atoms, 560 k-points, 280-point k-mesh for the optics, 89 bands, k·p interpolation between the k-points): 74 s on 4 vCPUs (Intel Xeon)."]}}